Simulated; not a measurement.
{"formula": "HgMnF6", "space_group": "R-3", "property": "orbital make-up of the electronic states", "method": {"name": "r²SCAN+U (U = 1.7 eV on Mn), with Löwdin's projections of the states", "program": "our DFT code", "known_error": "In our tests on eleven compounds of Cr to Ni, VASP's U, which acts on other orbitals than our DFT code's, gave the d states 1 to 9 points more of the valence edge, in one made the lowest empty state another band's, and moved the d states' centre up by up to 0.4 eV and the anion's p down by up to 0.6 in the five where those were compared, while another choice of orbitals often changes a share by 10 to 60% of itself."}, "notes": ["Our DFT code projects the states on free atoms' orbitals, made orthogonal by Löwdin's method, and our own script averages over energy, so counts and shares are approximate.", "A shell's centre is the mean energy of the middle 80% of its filled states, over all its element's atoms, and its marks are the means around their 10% and 90% points. Its count includes its share of the bonds, so a formally empty shell has one too.", "What a shell has below the lowest energy that is counted, as in the 2s bands of N, O and F, is left out, so its count can be short.", "Energies are from the valence-band top, and states are counted down to −12 eV, or −17 for Hg 5d. A shell may have gaps between its marks, so its centre is a mean and needn't be a level. Weight in a distant band can pull a mark far out, and the centre too.", "The U lowers the filled states of the shell that it acts on and raises the empty ones, so these figures depend on its size.", "The shares of the highest filled and the lowest empty state are means over any states that are degenerate with them. Those within 0.3 eV can differ, since a flatter band nearby can outweigh that state.", "The rest of the states lies in shells that aren't named, such as most elements' outer s, or in no orbital, as between the atoms. Most metals' empty p shells aren't projected on, so their neighbours' counts and shares take in part of that weight.", "These states are calculated without spin–orbit coupling, which would split Hg 5d.", "The remaining notes are on the crystal's structure and ground state.", "In our tests on five chlorides and bromides, the gap in r²SCAN with a U was up to 1.5 eV too narrow. We have tested no fluoride, whose gap may be several eV too narrow.", "r²SCAN+U can choose the wrong magnetic order, or give one to a crystal that really has none."], "values": {"filled_shells": {"Hg 5d": {"electrons_per_atom": 9.9, "centre_eV": -3.26, "lower_mark_eV": -5.0, "upper_mark_eV": -0.7}, "Mn 3d": {"electrons_per_atom": 4.6, "centre_eV": -3.59, "lower_mark_eV": -5.2, "upper_mark_eV": -0.6}, "F 2p": {"electrons_per_atom": 5.6, "centre_eV": -2.3, "lower_mark_eV": -4.7, "upper_mark_eV": -0.6}}, "shares_within_0.3_eV_of_the_valence_band_top_percent": {"F 2p": 65, "Hg 5d": 26, "Mn 3d": 7, "the rest": 1}, "shares_within_0.3_eV_of_the_conduction_band_bottom_percent": {"Mn 3d": 52, "F 2p": 30, "the rest": 18}, "shares_of_the_highest_filled_state_percent": {"F 2p": 62, "Hg 5d": 19, "Mn 3d": 18, "the rest": 1}, "shares_of_the_lowest_empty_state_percent": {"Mn 3d": 50, "F 2p": 27, "the rest": 22}, "other_spins_edge_below_the_valence_band_top_eV": 0.08, "other_spins_edge_above_the_conduction_band_bottom_eV": 0.57, "top_and_bottom_have_opposite_spins": false}, "structure": {"cell": {"a": 5.084, "c": 14.238}, "sites": [["Hg", "3a", 0, 0, 0], ["Mn", "3b", 0, 0, 0.5], ["F", "18f", -0.0193, 0.2806, 0.5738]], "relaxed_in": "r²SCAN+U (U = 1.7 eV on Mn)", "starting_structure": "a calculated one, made by putting other elements into a structure from the Materials Project or the Crystallography Open Database and relaxing it with the learned potential PET-OMat"}, "ground_state": {"method": "r²SCAN+U", "program": "our DFT code", "energy_above_hull_meV_per_atom": 0, "magnetic_order": "ferromagnetic"}, "run_times": {"this_property": ["Our DFT code, r²SCAN+U single point with density of states (8 atoms, 6×6×6 k-mesh, 13×13×13 k-mesh for the density of states, spin-polarised): 34 s on 16 vCPUs (Intel Xeon)."]}}